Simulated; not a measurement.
{"formula": "Li2CdGe", "space_group": "Fm-3m", "property": "plasma frequency and Fermi velocity", "method": {"name": "r²SCAN", "program": "The DFT code and BoltzTraP2 26.3.1", "known_error": "In our tests on 28 metals, its plasma frequencies missed the measured ones by 13% in the median and were mostly too high, most of all in the magnets Fe and FeSn, at 1.7 and 2.6 times the measured."}, "notes": ["BoltzTraP2 interpolated the bands from 120 irreducible k-points. The sums over the Fermi surface are at 300 K, without spin–orbit coupling. The plasma frequency is Drude's, unscreened. All electrons are taken to have one mean free path λ, which isn't calculated. Correlations that make electrons heavier are left out.", "The remaining notes are on the crystal's structure and ground state.", "A real form can lie above another if it is made at high pressure or temperature. DFT can also misrank two forms, as r²SCAN puts rutile above anatase, and hcp Co above bcc."], "values": {"plasma_frequency_eV": 6.47, "rms_fermi_velocity_1e5_m_per_s": 9.11, "resistivity_times_mean_free_path_1e-16_ohm_m2": 11.5}, "structure": {"cell": {"a": 6.382}, "sites": [["Li", "8c", 0.25, 0.25, 0.25], ["Cd", "4a", 0, 0, 0], ["Ge", "4b", 0.5, 0.5, 0.5]], "relaxed_in": "r²SCAN", "starting_structure": "a calculated one from the Materials Project"}, "ground_state": {"method": "r²SCAN", "program": "dft", "energy_above_hull_meV_per_atom": 77, "magnetic_order": "none"}, "notes_on_the_results": {"notes": ["On their own k-mesh, these sums have 0.31 states per eV and atom at the Fermi level.", "The remaining notes are on the crystal's structure and ground state.", "The crystal lies 77 meV per atom above another structure of this formula, one built by analogy with a form of Li₂ZnGe, in space group P-3m1."]}, "run_times": {"this_property": ["r²SCAN single point with band energies, 3 runs (4 atoms, 9×9×9 k-mesh): from 6 s (bands at 47 k-points) to 9 s (bands at 320 k-points) on 4 vCPUs (AMD EPYC), summing to 21 s.", "BoltzTraP2, band interpolation and Boltzmann transport, 2 runs (4 atoms, 4 bands): 7 s (47 irreducible k-points) and 7 s (120 irreducible k-points) on 4 vCPUs (AMD EPYC).", "Together these used 2.3 vCPU-minutes."]}}